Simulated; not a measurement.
{"formula": "CdZnTe2", "space_group": "Cm", "property": "point defect", "of": {"defect": "In on Cd's site", "site": ["Cd", "2a", 0, 0, 0]}, "method": {"name": "r²SCAN+rVV10 supercell at one k-point, searched from several starting structures in PBEsol, corrected for its size, and set against HSE06's band edges", "program": "VASP 6.6.1, with our DFT code for the band edges and the permittivity, and pydefect 0.10.1 for the correction", "known_error": "Twenty donors' levels were 0.15 eV from measured ones on average, but the seven deeper than 0.1 eV were 0.4 off and the worst 1.4; formation energies were 0.5 eV off for Schottky and Frenkel pairs, nearly all in halides, and a like calculation of neutral oxygen vacancies was 0.8 eV off."}, "notes": ["Only the nearest neighbours are listed, so longer bonds may be left out.", "The remaining notes are on the crystal's structure and ground state.", "The gap in r²SCAN+rVV10 is typically 20 to 30% too narrow, by our tests.", "With spin–orbit coupling a gap in r²SCAN+rVV10 is usually too narrow, so it needn't be nearer the real one than the gap without."], "caution": "Some of these results are doubtful; see the notes after them.", "structure": {"cell": {"a": 14.74, "b": 4.433, "c": 7.747, "beta": 99.74}, "sites": [["Cd", "2a", 0, 0, 0], ["Cd", "2a", 0.2449, 0, 0.7371], ["Zn", "2a", 0.4938, 0, 0.4858], ["Zn", "2a", 0.7488, 0, 0.2468], ["Te", "2a", 0.1938, 0, 0.0712], ["Te", "2a", 0.4383, 0, 0.7911], ["Te", "2a", 0.6753, 0, 0.5347], ["Te", "2a", 0.9306, 0, 0.3174]], "relaxed_in": "r²SCAN+rVV10", "starting_structure": "a calculated one from the Alexandria database"}, "values": {"host_band_gap_eV": 1.83, "stable_charges": null, "transition_levels": [{"charges": "+1/0", "above_valence_band_eV": null, "below_conduction_band_eV": null}, {"charges": "0/-1", "above_valence_band_eV": null, "below_conduction_band_eV": null}], "formation_energy_with_fermi_level_at_valence_band_top_eV": {"+1": -0.69, "0": null, "-1": 2.64}, "formation_energy_with_fermi_level_in_mid_gap_eV": null, "growth_for_these_energies": {"favours_the_defect": "most", "chemical_potentials_from_elements_at_0_K_eV": {"In": -0.01, "Cd": -0.16}, "in_equilibrium_with": ["the phases into which the crystal would decompose, in its place", "solid ZnTe from the Materials Project", "solid InTe (structure by analogy)"]}, "unpaired_electrons": {"+1": 0, "0": 1, "-1": 0}}, "ground_state": {"method": "r²SCAN+rVV10", "program": "our DFT code", "energy_above_hull_meV_per_atom": 8, "magnetic_order": "none"}, "notes_on_the_results": {"notes": ["Charges from +1 to −1 were calculated, in a supercell of 48 atoms whose images lie 11.8 Å apart. There, at one mean-value k-point, away from Γ, VASP relaxed ten defect structures with PBEsol, and then, with r²SCAN+rVV10, the best at each charge that the defect held. A relaxation stops, often at its first step in the second functional, once it is predicted to gain under 4 meV more in the first or 8 meV in the second, and that gain is counted. One that runs out of steps may have up to 50 meV left. The size correction (after Kumagai and Oba) uses a static permittivity of 10.5 to 10.6 by axis. Of two sites it is on the one that is lowest at a charge of +1, by 0.00 eV in PBEsol. Its other charges were started only there, and on another site its levels may differ.", "Aligned by the mean electrostatic potential, HSE06's valence-band top lies 0.24 eV below r²SCAN+rVV10's, and its conduction-band bottom 0.20 eV above r²SCAN+rVV10's, whose gap is 1.39 eV with the supercell's settings. These values leave out spin–orbit coupling, which narrows the ground state's gap by 0.25 eV. Unless it is said below, a deep level stays put while those edges move, so its depth changes by that edge's shift.", "The charges' crossing (+1/−1) lies 1.66 eV above the valence-band top.", "At a charge of +1, it has 4 Te at 2.81 to 2.83 Å, where Cd had 4 Te at 2.81 Å. At a charge of −1, it has 3 Te at 2.99 Å, 2 Zn at 3.12 to 3.21 Å and 1 Cd at 3.20 Å, where Cd had 4 Te at 2.81 Å (of which 1 Te is now 4.15 Å away), and lies 1.8 Å off the site. At a charge of 0 the defect has the localised electron. 34% of its orbital is on one In, with 45% in all on four Te nearby. The In's 4 bonds to Te, of 2.81 to 2.83 Å, lengthen by 0.11 Å.", "These energies put the crystal 8 meV per atom above its competing phases of other formulas, which is within the functional's error, so it is taken as level with them, which narrows the chemical potentials' range or fixes them.", "The following capture's numbers are only for information, and aren't settled, since the energy of one of its two charges isn't. At a charge of 0 the defect can capture a hole from the valence-band top, which frees 1.58 eV. The atoms then move, by 4.0 amu^½ Å in mass-weighted distance, and give 0.33 eV to phonons, so the emission peaks at 1.26 eV. Of that relaxation, 0.05 eV is the correction for the cell's size, mostly for the ions' polarisation beyond it. The motion and its forces are only those within the cell. By the forces that set off that motion, the phonons' mean energy is 15 meV, and so the Huang–Rhys factor is 21. That makes the band 0.17 eV wide at half its height in the cold, and 0.31 eV at 300 K. The two states' parabolas cross 1.2 eV up, which is the classical barrier to capture without light. Any error in HSE06's gap passes into these energies.", "At a charge of 0 the electron is loosely trapped. In our tests such ones came out up to 1.1 eV deeper than in HSE06, so that charge's energy and levels aren't settled. That charge may be the lowest in mid-gap, so the energy there isn't settled.", "These numbers aren't settled, and are only for information. The charges that came out stable are +1, 0 and −1. With the Fermi level at the valence-band top, the formation energy came out at 0.89 eV at a charge of 0. A localised carrier's energy is from an orbital of the distorted cell without it, and moves with its band edge from r²SCAN to HSE06. Counted from the valence-band top, the runs put the level (+1/0) at 1.58 eV and the level (0/−1) at 1.75 eV. In mid-gap the formation energy came out at 0.23 eV.", "With the Fermi level less than 0.69 eV above the valence-band top its energy is below zero, so it would form until it had pushed the Fermi level back.", "Another form of this crystal is 4 meV per atom lower, so this one may be unstable to a distortion that this supercell can't hold."]}, "run_times": {"this_property": ["Our DFT code, r²SCAN single point, 2 runs (8 atoms): 8 s (36 k-points) and 20 s (160 k-points) on 4 vCPUs (AMD EPYC).", "Our DFT code, r²SCAN single point with band energies, 3 runs (8 atoms): from 9 s (36 k-points, bands at 11 k-points) to 29 s (36 k-points, bands at 100 k-points) on 4 vCPUs (AMD EPYC), summing to 56 s.", "Our DFT code, HSE06 single point (8 atoms, 72 k-points): 2.2 min on 16 vCPUs (AMD EPYC).", "Our DFT code, r²SCAN DFPT Γ-point phonons, permittivity and Born charges with their ground state (8 atoms, 96 k-points, 432-point k-mesh for the density and further k-points of its own for the field's response): 3.7 min on 16 vCPUs (AMD EPYC).", "pydefect, finite-size charge corrections, 17 runs: 2 to 4 s each on 4 vCPUs, summing to 45 s.", "Its runs, timed or not, include those on the perfect crystal, and any on an element, but not those behind its hull of competing phases."]}}